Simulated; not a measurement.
{"series": "H on the dangling bonds in a stack of SiO₂ on Si₃N₄", "what_changes": "the site", "about": "These values are gathered from the members' own records, and the series may have further members that aren't given here. A pair of members is compared in the methods that have both. The methods disagree on it if two put it in opposite orders, each by more than any stated margin, and it's otherwise too close to tell if one is within that margin. Signs are counted likewise. A percentage is null where the mean size is within the margin. Agreement between methods doesn't show that they're right.", "quantities": [{"quantity": "the binding energy against the free atoms or radicals, in eV, with the Fermi level at mid-gap in amorphous Si₃N₄", "methods_and_checks": ["Plane-wave PAW DFT, with waves that fade out about a cutoff of 510 eV and end at 561, the one k-point (¼, ¼, ¼) and 0.01 eV of Gaussian smearing. The meta-GGA r²SCAN and the screened hybrid HSE06 each relaxed all the atoms, at a fixed lattice. The learned potential PET-MAD proposed the forms. Each defect is in its lowest held charge, and a group such as OH is whole unless a note says otherwise. A layer's band edges are calculated apart, in the same functional on a k-mesh, and lined up by the potential at its inner atoms. They are the bulk material's, and lack a thin layer's confinement, though a monolayer's are those of the lone sheet. A crystal's have r²SCAN's shift from spin–orbit coupling, which nothing else has, and a glass's lie in the tails of its bands. Against 10 measured activation energies of H₂'s reaction with dangling bonds and of the H's loss, with zero-point terms, HSE06 was 0.35 eV off on average (16% of their size). That missed our marks, but beat predicting no change between like cases. The others' mean misses were: HISS 0.36 eV (17%), r²SCAN 0.39 eV (18%). At the Si and Ge of a channel, its barriers counted from H₂ in the gas were on average 0.33 eV too low (21%), and its energies to free an H atom 0.48 eV too high (18%). Some of the measured barriers count from H₂ dissolved in the oxide, which could move that first error by 0.1 eV (6%) either way. Those are all in Si, SiGe, SiC or SiO₂, and no other material's, passivant's or step's energy was checked. r²SCAN's anharmonic X–H stretches were on average 2.6% from 12 measured ones, some of them on free surfaces. That failed our check, as it did no better between like cases than predicting no change. Against 10 measured levels of dangling bonds at Si and SiC under SiO₂, HSE06 was 0.58 eV off on average (28% of the gap). That failed our check, as it did no better between like cases than predicting no change. On Si its +1/0 levels were on average 0.31 eV too low (28%), and its 0/−1 levels 0.13 eV too high (12%). On SiC those of a C adatom over a second-layer C, which may not be the measured centre, were 2.01 eV too high (62%). Against 46 measured levels of main-group defects in bulk crystals, placed in the middle of such stacks' channels, HSE06 gave a value for 43, and was 0.13 eV off on average (7% of the gap). That missed our marks, but beat predicting no change between like cases. Against 24 measured levels of transition metals placed likewise, HSE06 was 0.18 eV off on average (13% of the gap). That passed our check. Against 9 measured levels in insulators, which are less surely assigned, HSE06 gave a value for 7, and was 0.54 eV off on average (8% of the insulator's calculated gap), mostly too low. That missed our marks, but beat predicting no change between like cases. Against 36 measured valence offsets at insulators, HSE06 was 0.73 eV off on average (36% of their size), mostly too low. That missed our marks, but beat predicting no change between like cases. HSE06's isotropic hyperfine couplings were a median of 22% from 9 measured ones. That missed our marks, but beat predicting no change between like cases. For SiO₂ on Si₃N₄, the HSE06 barrier for holes from amorphous Si₃N₄ into amorphous SiO₂, as a mean over its interfaces, is 0.28 eV (11%) under one laboratory's measurement. At the nitride's K centre (a dangling bond on Si with three N behind it), HSE06 had the neutral's spin on that Si, as measured, at 6 of 6 sites, and the measured negative U at 2 of 6 sites (with no value at 1). The mean of its two levels was 1.22 eV too low (27% of the gap). This is no independent check. "], "members": [{"member": "a dangling bond on N, backed by two Si, at H75, 6.0 Å into the amorphous Si₃N₄ from interface 2, Si₃N₄ under SiO₂", "note": "At mid-gap HSE06 has the charge −1 when bare, and 0 with the passivant.", "HSE06": 4.08, "HISS": 4.28, "r²SCAN": 3.85}, {"member": "a dangling bond on N, backed by two Si, at H77, 4.4 Å into the amorphous Si₃N₄ from interface 2, Si₃N₄ under SiO₂", "note": "At mid-gap HSE06 has the charge −1 when bare, and 0 with the passivant. ", "HSE06": 3.66, "HISS": 3.84, "r²SCAN": 3.44}, {"member": "a dangling bond on N, backed by two Si, at H79, 5.1 Å into the amorphous Si₃N₄ from interface 1, Si₃N₄ under SiO₂", "note": "At mid-gap HSE06 has the charge −1 when bare, and 0 with the passivant. ", "HSE06": 3.81, "HISS": 4.03, "r²SCAN": 3.6}, {"member": "a dangling bond on N, backed by two Si, at H81, 2.9 Å into the amorphous Si₃N₄ from interface 2, Si₃N₄ under SiO₂", "note": "At mid-gap HSE06 has the charge −1 when bare, and 0 with the passivant.", "HSE06": 3.99, "HISS": 4.19, "r²SCAN": 3.77}, {"member": "a dangling bond on N, backed by two Si, at H83, 0.4 Å into the amorphous Si₃N₄ from interface 1, Si₃N₄ under SiO₂", "note": "At mid-gap HSE06 has the charge −1 when bare, and 0 with the passivant.", "HSE06": 3.57, "HISS": 3.76, "r²SCAN": 3.41}, {"member": "a dangling bond on N, backed by two Si, at H85, 6.6 Å into the amorphous Si₃N₄ from interface 2, Si₃N₄ under SiO₂", "note": "At mid-gap HSE06 has the charge −1 when bare, and 0 with the passivant.", "HSE06": 3.98, "HISS": 4.22, "r²SCAN": 3.76}, {"member": "a dangling bond on N, backed by two Si, at H87, 3.7 Å into the amorphous Si₃N₄ from interface 2, Si₃N₄ under SiO₂", "note": "At mid-gap HSE06 has the charge −1 when bare, and 0 with the passivant. Bare: In HSE06's charge +2 and +1 every held start rebonded, so that the defect left the site at which it was made, or spread into the glass. A level to a charge that stayed includes that rearrangement, which needn't be undone when the carrier returns.", "HSE06": 3.96, "HISS": 4.14, "r²SCAN": 3.73}, {"member": "a dangling bond on N, backed by two Si, at H89, 4.4 Å into the amorphous Si₃N₄ from interface 1, Si₃N₄ under SiO₂", "note": "At mid-gap HSE06 has the charge −1 when bare, and 0 with the passivant.", "HSE06": 3.96, "HISS": 4.17, "r²SCAN": 3.74}, {"member": "a dangling bond on Si, backed by three N, at H91, 6.8 Å into the amorphous Si₃N₄ from interface 1, Si₃N₄ under SiO₂", "note": "At mid-gap HSE06 has the charge +1 when bare, and 0 with the passivant. Bare: In r²SCAN charge 0 lies 0.72 eV lower, by its relaxation alone, once the defect has moved to a site nearby, which isn't counted here.", "HSE06": 2.34, "HISS": 2.35, "r²SCAN": 2.65}, {"member": "a dangling bond on Si, backed by three N, at H95, 2.0 Å into the amorphous Si₃N₄ from interface 1, Si₃N₄ under SiO₂", "HSE06": 4.1, "HISS": 4.18, "r²SCAN": 4.11}, {"member": "a dangling bond on Si, backed by two N and one O, at H93, 0.7 Å into the amorphous Si₃N₄ from interface 2, Si₃N₄ under SiO₂", "HSE06": 4.02, "HISS": 4.11, "r²SCAN": 3.97}], "agreement": {"margin": 0.05, "all methods": {"on_each_member's_sign": {"agree": 11, "disagree": 0}, "on_each_pair's_order": {"agree": 38, "disagree": 5, "too_close_to_tell": 12}}, "HISS against HSE06": {"on_each_member's_sign": {"agree": 11, "disagree": 0}, "on_each_pair's_order": {"agree": 40, "disagree": 1, "too_close_to_tell": 14}, "mean_difference": 0.164, "mean_absolute_difference_as_percent_of_the_mean_size": 4.3, "mean_absolute_difference_in_changes_between_members_as_percent_of_their_mean_size": 17.3}, "r²SCAN against HSE06": {"on_each_member's_sign": {"agree": 11, "disagree": 0}, "on_each_pair's_order": {"agree": 44, "disagree": 1, "too_close_to_tell": 10}, "mean_difference": -0.131, "mean_absolute_difference_as_percent_of_the_mean_size": 5.0, "mean_absolute_difference_in_changes_between_members_as_percent_of_their_mean_size": 35.0}}}, {"quantity": "the energy that passivation takes up, in eV, with atoms exchanged with their elements and the Fermi level at mid-gap in amorphous Si₃N₄", "methods_and_checks": ["Plane-wave PAW DFT, with waves that fade out about a cutoff of 510 eV and end at 561, the one k-point (¼, ¼, ¼) and 0.01 eV of Gaussian smearing. The meta-GGA r²SCAN and the screened hybrid HSE06 each relaxed all the atoms, at a fixed lattice. The learned potential PET-MAD proposed the forms. Each defect is in its lowest held charge, and a group such as OH is whole unless a note says otherwise. A layer's band edges are calculated apart, in the same functional on a k-mesh, and lined up by the potential at its inner atoms. They are the bulk material's, and lack a thin layer's confinement, though a monolayer's are those of the lone sheet. A crystal's have r²SCAN's shift from spin–orbit coupling, which nothing else has, and a glass's lie in the tails of its bands. Against 10 measured activation energies of H₂'s reaction with dangling bonds and of the H's loss, with zero-point terms, HSE06 was 0.35 eV off on average (16% of their size). That missed our marks, but beat predicting no change between like cases. The others' mean misses were: HISS 0.36 eV (17%), r²SCAN 0.39 eV (18%). At the Si and Ge of a channel, its barriers counted from H₂ in the gas were on average 0.33 eV too low (21%), and its energies to free an H atom 0.48 eV too high (18%). Some of the measured barriers count from H₂ dissolved in the oxide, which could move that first error by 0.1 eV (6%) either way. Those are all in Si, SiGe, SiC or SiO₂, and no other material's, passivant's or step's energy was checked. r²SCAN's anharmonic X–H stretches were on average 2.6% from 12 measured ones, some of them on free surfaces. That failed our check, as it did no better between like cases than predicting no change. Against 10 measured levels of dangling bonds at Si and SiC under SiO₂, HSE06 was 0.58 eV off on average (28% of the gap). That failed our check, as it did no better between like cases than predicting no change. On Si its +1/0 levels were on average 0.31 eV too low (28%), and its 0/−1 levels 0.13 eV too high (12%). On SiC those of a C adatom over a second-layer C, which may not be the measured centre, were 2.01 eV too high (62%). Against 46 measured levels of main-group defects in bulk crystals, placed in the middle of such stacks' channels, HSE06 gave a value for 43, and was 0.13 eV off on average (7% of the gap). That missed our marks, but beat predicting no change between like cases. Against 24 measured levels of transition metals placed likewise, HSE06 was 0.18 eV off on average (13% of the gap). That passed our check. Against 9 measured levels in insulators, which are less surely assigned, HSE06 gave a value for 7, and was 0.54 eV off on average (8% of the insulator's calculated gap), mostly too low. That missed our marks, but beat predicting no change between like cases. Against 36 measured valence offsets at insulators, HSE06 was 0.73 eV off on average (36% of their size), mostly too low. That missed our marks, but beat predicting no change between like cases. HSE06's isotropic hyperfine couplings were a median of 22% from 9 measured ones. That missed our marks, but beat predicting no change between like cases. For SiO₂ on Si₃N₄, the HSE06 barrier for holes from amorphous Si₃N₄ into amorphous SiO₂, as a mean over its interfaces, is 0.28 eV (11%) under one laboratory's measurement. At the nitride's K centre (a dangling bond on Si with three N behind it), HSE06 had the neutral's spin on that Si, as measured, at 6 of 6 sites, and the measured negative U at 2 of 6 sites (with no value at 1). The mean of its two levels was 1.22 eV too low (27% of the gap). This is no independent check. "], "members": [{"member": "a dangling bond on N, backed by two Si, at H75, 6.0 Å into the amorphous Si₃N₄ from interface 2, Si₃N₄ under SiO₂", "note": "At mid-gap HSE06 has the charge −1 when bare, and 0 with the passivant.", "HSE06": -1.81, "HISS": -2.02, "r²SCAN": -1.52}, {"member": "a dangling bond on N, backed by two Si, at H77, 4.4 Å into the amorphous Si₃N₄ from interface 2, Si₃N₄ under SiO₂", "note": "At mid-gap HSE06 has the charge −1 when bare, and 0 with the passivant. ", "HSE06": -1.39, "HISS": -1.58, "r²SCAN": -1.11}, {"member": "a dangling bond on N, backed by two Si, at H79, 5.1 Å into the amorphous Si₃N₄ from interface 1, Si₃N₄ under SiO₂", "note": "At mid-gap HSE06 has the charge −1 when bare, and 0 with the passivant. ", "HSE06": -1.55, "HISS": -1.77, "r²SCAN": -1.27}, {"member": "a dangling bond on N, backed by two Si, at H81, 2.9 Å into the amorphous Si₃N₄ from interface 2, Si₃N₄ under SiO₂", "note": "At mid-gap HSE06 has the charge −1 when bare, and 0 with the passivant.", "HSE06": -1.72, "HISS": -1.93, "r²SCAN": -1.43}, {"member": "a dangling bond on N, backed by two Si, at H83, 0.4 Å into the amorphous Si₃N₄ from interface 1, Si₃N₄ under SiO₂", "note": "At mid-gap HSE06 has the charge −1 when bare, and 0 with the passivant.", "HSE06": -1.3, "HISS": -1.5, "r²SCAN": -1.07}, {"member": "a dangling bond on N, backed by two Si, at H85, 6.6 Å into the amorphous Si₃N₄ from interface 2, Si₃N₄ under SiO₂", "note": "At mid-gap HSE06 has the charge −1 when bare, and 0 with the passivant.", "HSE06": -1.71, "HISS": -1.95, "r²SCAN": -1.43}, {"member": "a dangling bond on N, backed by two Si, at H87, 3.7 Å into the amorphous Si₃N₄ from interface 2, Si₃N₄ under SiO₂", "note": "At mid-gap HSE06 has the charge −1 when bare, and 0 with the passivant. Bare: In HSE06's charge +2 and +1 every held start rebonded, so that the defect left the site at which it was made, or spread into the glass. A level to a charge that stayed includes that rearrangement, which needn't be undone when the carrier returns.", "HSE06": -1.69, "HISS": -1.88, "r²SCAN": -1.4}, {"member": "a dangling bond on N, backed by two Si, at H89, 4.4 Å into the amorphous Si₃N₄ from interface 1, Si₃N₄ under SiO₂", "note": "At mid-gap HSE06 has the charge −1 when bare, and 0 with the passivant.", "HSE06": -1.69, "HISS": -1.91, "r²SCAN": -1.4}, {"member": "a dangling bond on Si, backed by three N, at H91, 6.8 Å into the amorphous Si₃N₄ from interface 1, Si₃N₄ under SiO₂", "note": "At mid-gap HSE06 has the charge +1 when bare, and 0 with the passivant. Bare: In r²SCAN charge 0 lies 0.72 eV lower, by its relaxation alone, once the defect has moved to a site nearby, which isn't counted here.", "HSE06": -0.08, "HISS": -0.09, "r²SCAN": -0.32}, {"member": "a dangling bond on Si, backed by three N, at H95, 2.0 Å into the amorphous Si₃N₄ from interface 1, Si₃N₄ under SiO₂", "HSE06": -1.84, "HISS": -1.92, "r²SCAN": -1.78}, {"member": "a dangling bond on Si, backed by two N and one O, at H93, 0.7 Å into the amorphous Si₃N₄ from interface 2, Si₃N₄ under SiO₂", "HSE06": -1.76, "HISS": -1.85, "r²SCAN": -1.64}], "agreement": {"margin": 0.05, "all methods": {"on_each_member's_sign": {"agree": 11, "disagree": 0}, "on_each_pair's_order": {"agree": 38, "disagree": 5, "too_close_to_tell": 12}}, "HISS against HSE06": {"on_each_member's_sign": {"agree": 11, "disagree": 0}, "on_each_pair's_order": {"agree": 39, "disagree": 1, "too_close_to_tell": 15}, "mean_difference": -0.169, "mean_absolute_difference_as_percent_of_the_mean_size": 11.2, "mean_absolute_difference_in_changes_between_members_as_percent_of_their_mean_size": 17.5}, "r²SCAN against HSE06": {"on_each_member's_sign": {"agree": 11, "disagree": 0}, "on_each_pair's_order": {"agree": 44, "disagree": 0, "too_close_to_tell": 11}, "mean_difference": 0.197, "mean_absolute_difference_as_percent_of_the_mean_size": 16.0, "mean_absolute_difference_in_changes_between_members_as_percent_of_their_mean_size": 34.1}}}]}